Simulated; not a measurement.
{"conductor": "Al (fcc)", "boundary": "Σ11 (77-1)/(-5-57)[1-10] asymmetric tilt boundary", "disorientation_deg": 50.5, "series": ["The resistance of grain boundaries in Al (fcc): the misorientation of the (113) twin, on other planes through [1-10]", "The resistance of the Σ11 (77-1)/(-5-57)[1-10] asymmetric tilt boundary in cubic conductors"], "method": "Landauer transmission at zero bias between two semi-infinite perfect crystals, from plane-wave PAW DFT in our DFT code, in r²SCAN, PBEsol and LAK (the meta-GGA of Lebeda, Aschebrock and Kümmel), all on one structure. The junction's potential comes from a slab of 123 atoms, with about 15 Å or more of each crystal, k-points that span 38 Å or more, a Gaussian smearing of 0.1 eV and no search for lower electronic states. Each crystal's potential comes from a bulk run of its own. The plane waves fade out smoothly around 300 eV in r²SCAN, 300 eV in PBEsol and 570 eV in LAK. The conductance per area, G, is averaged over the electrons' energies at 300 K, with the atoms at rest, and is summed over 1,083 inequivalent k-points in r²SCAN, which the program refined. With G₁ and G₂ the perfect crystals' ballistic conductances, the specific resistance is 1/G − (1/G₁ + 1/G₂)/2, a formula that takes the arriving electrons' directions to be randomised. 1 fΩ m² is 10⁻¹⁵ Ω m². In r²SCAN, PBEsol and LAK we left out the program's second self-consistent run, at 300 K and on refined k-points.", "structure_found_by": "The clean boundary is flat, ordered and at 0 K. 742 trials on interatomic potentials, ranked by the learned potential PET-MAD, proposed its forms. r²SCAN relaxed the best in a periodic bicrystal, whose boundaries are about 14 Å apart, and this is the lowest that ended soundly, or the simplest that ties with it. It was then set between two perfect crystals at r²SCAN's lattice, which were held at the offset of that bicrystal's grains, and r²SCAN relaxed the 20 Å between them again, in a slab with about 7 Å or more of each.", "tests": "On 15 ordered grain boundaries in 11 conductors, 25 Å of each crystal in the slab changed the resistance by at most 0.5%. Relaxing a region about 10 Å thicker around each of those boundaries changed its resistance by at most 2%. As a second code, SIESTA with TBtrans repeated 200 of our smaller ordered boundaries in PBEsol, on the same structures and by the same formula. Of those, 95 had a guest, and 183 were drawn at random. It gave no result on 2 more. Our DFT code's whole resistance differed from SIESTA's by a median 1.3%, and by at most 20%.", "lab_check": "This method missed its lab check. As a share of what measured polycrystals show for each boundary crossed, which is itself uncertain by up to twofold, the median resistance of clean coincidence boundaries was about 90% in Al, 20% in Cu and 20% in Ni. Against less certain measurements it was about 50% in Au and 80% in Mo. Aluminium's coherent twin resisted 9 times as much as in its one measurement, in each of two programs. Earlier studies by this method missed too, as real boundaries in bulk metals resisted more than the calculated ones.", "results": {"r²SCAN": {"specific_resistance_fOhm_m2": 0.409, "conductance_per_fOhm_m2": 0.8845, "perfect_crystal's_ballistic_conductance_per_fOhm_m2": {"lower grain": 1.37, "upper grain": 1.4}, "percent_of_channels_reflected": {"lower grain": 35.4, "upper grain": 36.9}, "percent_that_must_reflect_for_want_of_a_channel_at_the_same_wavevector_of_this_cell": {"lower grain": 6.0, "upper grain": 8.0}, "program's_estimate_of_the_k_sum's_error_in_the_conductance_percent": 0.6}, "PBEsol": {"specific_resistance_fOhm_m2": 0.35, "conductance_per_fOhm_m2": 0.9676, "perfect_crystal's_ballistic_conductance_per_fOhm_m2": {"lower grain": 1.45, "upper grain": 1.48}, "percent_of_channels_reflected": {"lower grain": 33.4, "upper grain": 34.4}, "percent_that_must_reflect_for_want_of_a_channel_at_the_same_wavevector_of_this_cell": {"lower grain": 6.0, "upper grain": 7.0}, "program's_estimate_of_the_k_sum's_error_in_the_conductance_percent": 0.6}, "LAK": {"specific_resistance_fOhm_m2": 0.425, "conductance_per_fOhm_m2": 0.8606, "perfect_crystal's_ballistic_conductance_per_fOhm_m2": {"lower grain": 1.34, "upper grain": 1.38}, "percent_of_channels_reflected": {"lower grain": 35.7, "upper grain": 37.5}, "percent_that_must_reflect_for_want_of_a_channel_at_the_same_wavevector_of_this_cell": {"lower grain": 6.0, "upper grain": 8.0}, "program's_estimate_of_the_k_sum's_error_in_the_conductance_percent": 0.7}}, "range_across_methods_as_percent_of_their_mean": 18.9, "resistivity_that_one_such_boundary_across_a_line_every_10_nm_would_add_uOhm_cm": {"r²SCAN": 4.09, "PBEsol": 3.5, "LAK": 4.25}, "copper_calculated_likewise": {"boundary": "Σ11 (77-1)/(-5-57)[1-10] asymmetric tilt boundary", "specific_resistance_fOhm_m2": {"r²SCAN": 0.187, "PBEsol": 0.185, "LAK": 0.192}, "this_boundary's_over_that": {"r²SCAN": 2.2, "PBEsol": 1.9, "LAK": 2.2}}, "the_boundary": {"about": "In r²SCAN, for the clean boundary in the periodic bicrystal. A bond joins atoms within 3.41 Å. An atom is disturbed if its neighbours lie, as a root mean square, over a tenth of the shortest bond from their places in either grain.", "lattice_constants_A": [3.995, 3.995, 3.995], "energy_J_m2": 0.544, "excess_volume_A3_per_A2": 0.34, "repeat's_area_A2": 39.7, "the_boundary's_plane_is": "no mirror or glide plane", "disturbed_atoms_per_nm2": 27.7, "net_bonds_missing_per_nm2": 12.6, "shortest_distances_A": {"bicrystal": {"Al–Al": 2.6}, "bulk": {"Al–Al": 2.82}}}, "its_electrons": {"method": "r²SCAN", "percent_reflected_at_0.15_eV_below_the_Fermi_level_at_it_and_0.15_eV_above": [36, 36, 35]}, "structure": {"repeat_in_the_plane_A": [[2.8246, 0.0, 0.0], [-1.4123, 14.0524, 0.0]], "lower_crystal": {"fills_the_heights_below_A": 4.776, "vectors_A": [[-2.8246, 0.0, 0.0], [1.4123, -14.0524, 0.0], [0.0, 3.9744, 0.4015]], "atoms_A": [["Al", 2.118, 5.039, 7.385]]}, "atoms_between_A": [["Al", -0.708, 9.291, 4.972], ["Al", -0.709, 13.272, 5.393], ["Al", 0.703, 3.19, 5.792], ["Al", 0.702, 7.157, 6.186], ["Al", 0.701, 11.149, 6.586], ["Al", 2.113, 1.06, 7.0], ["Al", 2.113, 5.027, 7.397], ["Al", -0.713, 9.011, 7.751], ["Al", -0.714, 13.0, 8.207], ["Al", 0.697, 2.888, 8.592], ["Al", 0.698, 6.865, 8.986], ["Al", 0.696, 10.877, 9.377], ["Al", 2.107, 0.779, 9.839], ["Al", 2.107, 4.712, 10.203], ["Al", -0.716, 8.756, 10.495], ["Al", -0.72, 12.698, 11.033], ["Al", 0.693, 2.606, 11.424], ["Al", 0.692, 6.533, 11.776], ["Al", 0.692, 10.649, 12.243], ["Al", 2.1, 0.339, 12.726], ["Al", 2.098, 4.53, 13.145], ["Al", -0.72, 8.433, 13.136], ["Al", 0.681, 2.262, 14.106], ["Al", -0.728, 12.384, 14.193], ["Al", 0.682, 9.979, 14.969], ["Al", -0.742, 7.46, 15.545], ["Al", 0.674, 5.055, 15.616], ["Al", 2.086, 2.743, 16.338], ["Al", 0.671, 0.337, 16.361], ["Al", 0.671, 12.022, 16.812], ["Al", -0.741, 9.595, 17.369], ["Al", 0.669, 7.148, 17.857], ["Al", 2.081, 4.773, 18.165], ["Al", 0.669, 2.325, 18.643], ["Al", 0.668, 13.98, 18.873], ["Al", -0.744, 11.594, 19.298], ["Al", 0.668, 9.17, 19.767], ["Al", 2.079, 6.74, 20.224], ["Al", 0.666, 4.324, 20.586], ["Al", 2.078, 1.894, 20.994], ["Al", -0.748, 13.548, 21.328], ["Al", 0.664, 11.151, 21.744], ["Al", -0.748, 8.74, 22.18], ["Al", 0.663, 6.312, 22.603], ["Al", 2.075, 3.889, 22.986], ["Al", 0.662, 1.473, 23.391], ["Al", 0.661, 13.119, 23.769], ["Al", -0.751, 10.722, 24.169], ["Al", 0.66, 8.309, 24.591]], "upper_crystal": {"fills_the_heights_above_A": 24.791, "vectors_A": [[2.8246, 0.0, 0.0], [1.4123, 14.0524, 0.0], [-1.4123, -2.413, 0.4015]], "atoms_A": [["Al", 0.658, 11.139, 21.78]]}}, "run_times": ["r²SCAN relaxation between two leads, in our DFT code (83 atoms): 33 s on 32 vCPUs (Intel Xeon).", "r²SCAN transmission in our DFT code (123 atoms): 96 s on one H100.", "PBEsol transmission in our DFT code (123 atoms): 102 s on one H100.", "LAK transmission in our DFT code (123 atoms): 138 s on one H100."]}